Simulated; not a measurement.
{"formula": "Cs3NaNp2Se6", "space_group": "C2/m", "property": "magnetic ordering temperature, exchange couplings and magnons", "method": {"name": "r²SCAN linear response, with a classical Monte Carlo", "program": "The DFT code and UppASD 6.0.2", "known_error": "Our tests had too few crystals with such spins to give its error."}, "notes": ["These values belong to the calculated collinear order, which may well not be the real one, and another order would have others.", "The spins are turned slightly, with all the electrons free to relax, and the energy is mapped on E = −Σ J e·e over pairs of unit vectors, so a positive J favours parallel spins.", "The response is on a k-mesh of 32 points, with 252 empty bands and a smearing of 0.05 eV.", "The Curie–Weiss temperature is much rougher than an ordering temperature, and can have the wrong sign where couplings compete.", "With the same couplings, quantum spins S would have mean-field and Curie–Weiss temperatures (S + 1)/S times as large as these classical ones.", "The remaining notes are on the crystal's structure and ground state.", "A partly filled 5f shell has several states in r²SCAN, and a calculation can end in one that is up to 0.1 eV per atom above the lowest, with another gap and another ranking of the magnetic orders.", "The ground state's moments on neptunium are the spins alone, without the orbital moments that spin–orbit coupling brings. The real moments on neptunium, and their order, may be quite different, or they may vanish.", "r²SCAN puts the filled 5f levels of neptunium too high and the empty ones too low, so the real gap may be much wider than r²SCAN's.", "With spin–orbit coupling a gap in r²SCAN+rVV10 is usually too narrow, so it needn't be nearer the real one than the gap without.", "r²SCAN+rVV10 can choose the wrong magnetic order, or give one to a crystal that really has none."], "caution": "Some of these results are doubtful; see the notes after them.", "values": {"neel_temperature_K": null}, "structure": {"cell": {"a": 7.426, "b": 12.865, "c": 8.618, "beta": 106.46}, "sites": [["Cs", "2a", 0, 0, 0], ["Cs", "4g", 0, 0.3451, 0], ["Na", "2d", 0, 0.5, 0.5], ["Np", "4h", 0, 0.1675, 0.5], ["Se", "4i", 0.205, 0, 0.6823], ["Se", "8j", 0.2425, 0.3204, 0.6899]], "relaxed_in": "r²SCAN+rVV10", "starting_structure": "a calculated one from the Alexandria database"}, "ground_state": {"method": "r²SCAN+rVV10", "program": "dft", "energy_above_hull_meV_per_atom": 0, "magnetic_order": "antiferromagnetic"}, "notes_on_the_results": {"notes": ["Because of the f moments of Np, none of the figures below is given as a value.", "In this calculation it is an insulator. Its spins are Np 3.00 μB, with what they induce around them. Spin–orbit coupling is left out, and the functional describes the f moments of Np badly, so what follows may be far from the truth.", "The chief couplings in meV, each with the first atom's number of such neighbours and how their spins lie: Np–Np +2.29 (2 at 4.28 Å, half opposed), +1.77 (1 at 4.31 Å, opposed), +0.13 (6 at 7.43 Å, 67% opposed).", "All of one atom's couplings add up to: Np −2.02 meV. In such a sum each counts as positive where it favours this order. The model fades them out between 7 and 14 Å, and each sum is of the faded ones, though the chief couplings are given whole. Pairs that the crystal's symmetry relates have different couplings in this order, which no Heisenberg model on a rigid lattice would give. The couplings are therefore averaged, and then add up to: Np −1.97 meV. In the model, parallel spins lie 4.6 meV per spin below this order, with the structure held.", "Cooled in UppASD, the model ends in another collinear order, 4.6 meV per spin below this order. In that state the Np–Np pairs at 4.28 Å that are opposed in this order have a mean cosine of +1.00, and the Np–Np pairs at 4.31 Å that are opposed in this order have a mean cosine of +1.00. That is for the averaged couplings. With those that were calculated, a small turn lowers this order's energy markedly, so a canted state or another order may lie lower.", "In a classical Monte Carlo (UppASD) the cooled state orders at 12 K, against 28 K in mean field. That state isn't the collinear order that was calculated. Couplings from small turns may not hold so far from the calculated order, so they suggest only that turning some spins would lower it. In one direction its order has next to no stiffness, since its layers or chains are hardly coupled or since couplings cancel, and a lone layer or chain of such spins never quite orders. So the Monte Carlo's figure is only an estimate: the temperature at which the order spreads across the finite sample that was simulated, or across one of its layers. Whether and where the real crystal orders would depend on its anisotropy and on quantum fluctuations, which are left out. The Curie–Weiss temperature is +28 K for these classical spins.", "In our tests this response put near neighbours' couplings up to about 4 meV too far in favour of the order that it started from. With couplings as weak as these, that can decide whether the order is stable, and raise its temperature and its magnons' energies and speeds.", "The remaining notes are on the crystal's structure and ground state.", "The ground state's band edges weren't searched for again with spin–orbit coupling, so its gap with that may be too wide."]}, "run_times": {"this_property": ["r²SCAN single point (24 atoms, 24 k-points, spin-polarised, light settings): 3.5 min on 16 vCPUs (Intel Xeon).", "r²SCAN single point with exchange couplings (24 atoms, 32 k-points, spin-polarised): 16 min on 32 vCPUs (Intel Xeon).", "UppASD, classical Heisenberg Monte Carlo temperature scan with the model's ground state (4 spins and 120 couplings per cell, supercells of some thousands of spins): 58 s on 16 vCPUs (AMD EPYC).", "Together these used 9.6 vCPU-hours."]}}